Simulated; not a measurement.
{"series": "Loss of X from Si(CF3)X3 as a radical, in the gas", "what_changes": "the ligand X", "about": "These values are gathered from the members' own records, and the series may have further members that aren't given here. A pair of members is compared in the methods that have both. The methods disagree on it if two put it in opposite orders, each by more than any stated margin, and it's otherwise too close to tell if one is within that margin. Signs are counted likewise. A percentage is null where the mean size is within the margin. Agreement between methods doesn't show that they're right.", "quantities": [{"quantity": "the reaction's enthalpy at 298 K, in kJ/mol", "methods_and_checks": ["Single points, in Gaussian bases, on PBE0-D3(BJ) structures, with shared vibrational and spin–orbit terms. CCSD(T) is in a triple-zeta basis, with MP2's correction to quadruple zeta. A member may never have been made. The check that follows covers only the members that are marked as within it. On 36 measured main-group bond enthalpies (nearly all to H, halogens or alkyls, and none of them to Ga or In), ωB97M-V is off by a mean of 10 kJ/mol (3.1%), and passes the marks that were set beforehand."], "members": [{"member": "SiH3(CF3) (X = H)", "note": "It's within the check.", "ωB97M-V": 392.0, "PBE0-D3(BJ)": 369.7, "r²SCAN-D4": 370.6, "ωB97M(2)": 391.6, "CCSD(T)": 389.8}, {"member": "SiMe3(CF3) (X = Me)", "note": "It's within the check.", "ωB97M-V": 401.5, "PBE0-D3(BJ)": 378.7, "r²SCAN-D4": 362.7, "ωB97M(2)": 399.6, "CCSD(T)": 391.0}, {"member": "Si(CF3)Cl3 (X = Cl)", "note": "It's within the check.", "ωB97M-V": 468.2, "PBE0-D3(BJ)": 449.7, "r²SCAN-D4": 449.3, "ωB97M(2)": 464.6, "CCSD(T)": 458.7}, {"member": "Si(CF3)(NMe2)3 (X = NMe2, dimethylamido)", "ωB97M-V": 420.1, "PBE0-D3(BJ)": 389.1, "r²SCAN-D4": 372.5, "ωB97M(2)": 419.7, "CCSD(T)": 416.7}, {"member": "Si(CF3)(OMe)3 (X = OMe, methoxo)", "ωB97M-V": 515.2, "PBE0-D3(BJ)": 481.7, "r²SCAN-D4": 477.4, "ωB97M(2)": 517.3, "CCSD(T)": 523.0}], "agreement": {"margin": 4.0, "all methods": {"on_each_member's_sign": {"agree": 5, "disagree": 0}, "on_each_pair's_order": {"agree": 8, "disagree": 1, "too_close_to_tell": 1}}, "PBE0-D3(BJ) against ωB97M-V": {"on_each_member's_sign": {"agree": 5, "disagree": 0}, "on_each_pair's_order": {"agree": 10, "disagree": 0}, "mean_difference": -25.6, "mean_absolute_difference_as_percent_of_the_mean_size": 5.8, "mean_absolute_difference_in_changes_between_members_as_percent_of_their_mean_size": 12.4}, "r²SCAN-D4 against ωB97M-V": {"on_each_member's_sign": {"agree": 5, "disagree": 0}, "on_each_pair's_order": {"agree": 8, "disagree": 1, "too_close_to_tell": 1}, "mean_difference": -32.9, "mean_absolute_difference_as_percent_of_the_mean_size": 7.5, "mean_absolute_difference_in_changes_between_members_as_percent_of_their_mean_size": 23.9}, "ωB97M(2) against ωB97M-V": {"on_each_member's_sign": {"agree": 5, "disagree": 0}, "on_each_pair's_order": {"agree": 10, "disagree": 0}, "mean_difference": -0.84, "mean_absolute_difference_as_percent_of_the_mean_size": 0.4, "mean_absolute_difference_in_changes_between_members_as_percent_of_their_mean_size": 4.1}, "CCSD(T) against ωB97M-V": {"on_each_member's_sign": {"agree": 5, "disagree": 0}, "on_each_pair's_order": {"agree": 9, "disagree": 0, "too_close_to_tell": 1}, "mean_difference": -3.56, "mean_absolute_difference_as_percent_of_the_mean_size": 1.5, "mean_absolute_difference_in_changes_between_members_as_percent_of_their_mean_size": 14.0}}}, {"quantity": "the length of the bond that breaks, in Å", "methods_and_checks": ["Relaxed in PBE0-D3(BJ), in the DFT code. On 33 measured gas-phase bond lengths, PBE0-D3(BJ) is off by a mean of 0.009 Å (0.5%), and passes the marks that were set beforehand."], "members": [{"member": "SiH3(CF3) (X = H)", "PBE0-D3(BJ)": 1.479}, {"member": "SiMe3(CF3) (X = Me)", "PBE0-D3(BJ)": 1.863}, {"member": "Si(CF3)Cl3 (X = Cl)", "PBE0-D3(BJ)": 2.018}, {"member": "Si(CF3)(NMe2)3 (X = NMe2, dimethylamido)", "PBE0-D3(BJ)": 1.702}, {"member": "Si(CF3)(OMe)3 (X = OMe, methoxo)", "PBE0-D3(BJ)": 1.612}]}]}